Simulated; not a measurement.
{"formula": "Cs4AgCd3F12", "space_group": "I4/mmm", "property": "altermagnetism and spin splitting", "method": {"name": "r²SCAN", "program": "dft", "known_error": "Its classing of a given order agreed with a second analysis for all 137 antiferromagnets in our tests, so it is as sure as the calculated order and structure."}, "notes": ["These values belong to the calculated collinear order, which may well not be the real one, and another order would have others.", "In the calculated order, spins are opposed in half of the Ag–Ag pairs at 7.75 Å and in all at 8.83 Å. The real crystal's pattern can be another.", "The remaining notes are on the crystal's structure and ground state.", "r²SCAN can choose the wrong magnetic order, or give one to a crystal that really has none."], "caution": "The crystal's structure or ground state is in some doubt; see the notes after the results.", "values": {"is_altermagnet": false, "largest_spin_moment_within_a_sphere_μB": 0.56}, "structure": {"cell": {"a": 9.009, "c": 8.829}, "sites": [["Cs", "8f", 0.25, 0.25, 0.25], ["Ag", "2a", 0, 0, 0], ["Cd", "2b", 0, 0, 0.5], ["Cd", "4c", 0, 0.5, 0], ["F", "4d", 0, 0.5, 0.25], ["F", "4e", 0, 0, 0.2381], ["F", "8i", 0.2561, 0, 0], ["F", "8j", 0.2544, 0.5, 0]], "relaxed_in": "r²SCAN", "starting_structure": "a calculated one from the Alexandria database"}, "ground_state": {"method": "r²SCAN", "program": "dft", "energy_above_hull_meV_per_atom": 19, "magnetic_order": "antiferromagnetic"}, "notes_on_the_results": {"notes": ["It isn't an altermagnet, since a translation takes one spin's atoms to the other's, which makes the two spins' bands the same at every k-point. None of the orders that were searched is one.", "The remaining notes are on the crystal's structure and ground state.", "The crystal's relaxation began in space group Im-3m with 20 atoms in the primitive cell, and didn't keep that symmetry.", "Without a U, the gap in r²SCAN of a compound with moments on an open d shell can be several times too narrow."]}}